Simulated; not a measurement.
{"formula": "C12H8Br2N4Ni", "space_group": "Pnnm", "property": "Bader charges", "method": {"name": "r²SCAN+rVV10, with Bader's analysis of the density", "program": "our DFT code", "known_error": "In our tests on over 100 crystals, our DFT code's and VASP's mean charges of an element differed by 0.01 e in the median, and by about 0.3 e at most, in perchlorates, where our DFT code's match a calculation with all the electrons."}, "notes": ["Sites are numbered by element in the order of the structure's list, and are given only where an element's atoms differ by 0.05 e or more.", "A Bader charge is not an oxidation state: in a salt it's usually smaller, and in an alloy it also counts how the atoms share the space.", "Our own script averages the atoms' charges, and gives any maximum of the density on a bond between two like atoms of a non-metal or metalloid to those atoms.", "The remaining notes are on the crystal's structure and ground state.", "Without a U, the gap in r²SCAN+rVV10 of a compound with moments on an open d shell can be several times too narrow.", "r²SCAN+rVV10 can choose the wrong magnetic order, or give one to a crystal that really has none."], "caution": "The crystal's structure or ground state is in some doubt; see the notes after the results.", "values": {"mean_charges_e": {"Ni": 1.07, "C": 0.36, "N": -1.28, "H": 0.11, "Br": -0.58}, "charges_of_unlike_sites_e": {"C1": 0.54, "C2": 0.03, "C3": 0.07, "C4": 0.56, "C5": 0.01, "C6": 0.95, "N1": -1.31, "N2": -1.24, "H1": 0.09, "H2": 0.15, "H3": 0.11, "H4": 0.1}, "mean_basin_volumes_Å3": {"Ni": 10.4, "C": 10.6, "N": 18.3, "H": 5.7, "Br": 32.3}}, "structure": {"cell": {"a": 7.133, "b": 26.516, "c": 3.688}, "sites": [["Ni", "2a", 0, 0, 0], ["C", "4g", 0.0534, 0.1122, 0], ["C", "4g", 0.1429, 0.1584, 0], ["C", "4g", 0.3386, 0.1588, 0], ["C", "4g", 0.3323, 0.0688, 0], ["C", "4g", 0.4347, 0.113, 0], ["C", "4g", 0.4417, 0.2048, 0], ["N", "4g", 0.1446, 0.068, 0], ["N", "4g", 0.4682, 0.7589, 0], ["H", "4g", 0.0978, 0.8902, 0], ["H", "4g", 0.0638, 0.1931, 0], ["H", "4g", 0.4024, 0.0327, 0], ["H", "4g", 0.4139, 0.8887, 0], ["Br", "4g", 0.2823, 0.4665, 0]], "relaxed_in": "r²SCAN+rVV10", "starting_structure": "a measured one from the Crystallography Open Database"}, "ground_state": {"method": "r²SCAN+rVV10", "program": "our DFT code", "energy_above_hull_meV_per_atom": 283, "magnetic_order": "ferromagnetic", "kind_of_order_is_decided_in_this_method": false}, "notes_on_the_results": {"notes": ["The basins leave out 8% of the cell, where the density is under 0.001 electrons per bohr³.", "The remaining notes are on the crystal's structure and ground state.", "The magnetic order is undecided, since the lowest states are too close to rank with confidence."]}, "run_times": {"this_property": ["Our DFT code, r²SCAN+rVV10 single point with Bader charges (54 atoms, 56 k-points, spin-polarised): 91 s on 16 vCPUs (AMD EPYC)."]}}